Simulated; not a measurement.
{"formula": "C11H8Br2", "space_group": "P2_1", "property": "electric field gradients and quadrupole couplings", "method": {"name": "r²SCAN+rVV10", "program": "dft", "known_error": "In our tests on 74 crystals, 83 quadrupole couplings of various elements lay typically 10% from the measured ones, and within 25% four times in five, though small ones can be far off."}, "notes": ["The gradients are for atoms at rest. Vzz is the tensor's principal value of largest size. A coupling is the size of eQVzz/h, for the isotope's tabulated quadrupole moment Q (Stone, IAEA, INDC(NDS)-0833, 2021). A site's number counts its element's sites in the structure's order.", "Our tests had no ²H. Where water or a CH₃, NH₃ or NH₄ group turns, a measured coupling is an average, and can be far smaller.", "The remaining notes are on the crystal's structure and ground state.", "In a crystal of molecules, the gap in r²SCAN+rVV10 was typically 35 to 45% narrower than by G₀W₀ in our tests."], "caution": "Some of these results are doubtful; see the notes after them.", "values": {"sites": {"C1": {"Vzz_1e21_V_per_m2": 2.9, "asymmetry": 0.07}, "C2": {"Vzz_1e21_V_per_m2": 2.73, "asymmetry": 0.22}, "C3": {"Vzz_1e21_V_per_m2": -3.58, "asymmetry": 0.63}, "C4": {"Vzz_1e21_V_per_m2": 4.99, "asymmetry": 0.25}, "C5": {"Vzz_1e21_V_per_m2": 2.34, "asymmetry": 0.49}, "C6": {"Vzz_1e21_V_per_m2": 2.53, "asymmetry": 0.24}, "C7": {"Vzz_1e21_V_per_m2": 2.47, "asymmetry": 0.48}, "C8": {"Vzz_1e21_V_per_m2": 2.89, "asymmetry": 0.03}, "C9": {"Vzz_1e21_V_per_m2": 1.91, "asymmetry": 0.92}, "C10": {"Vzz_1e21_V_per_m2": -2.52, "asymmetry": 0.04}, "C11": {"Vzz_1e21_V_per_m2": -2.54, "asymmetry": 0.17}, "H1": {"Vzz_1e21_V_per_m2": 2.87, "asymmetry": 0.08, "isotope": "2H", "quadrupole_coupling_size_MHz": 0.198, "highest_NQR_line_MHz": 0.153}, "H2": {"Vzz_1e21_V_per_m2": 2.75, "asymmetry": 0.02, "isotope": "2H", "quadrupole_coupling_size_MHz": 0.19, "highest_NQR_line_MHz": 0.144}, "H3": {"Vzz_1e21_V_per_m2": 2.76, "asymmetry": 0.03, "isotope": "2H", "quadrupole_coupling_size_MHz": 0.191, "highest_NQR_line_MHz": 0.145}, "H4": {"Vzz_1e21_V_per_m2": 2.82, "asymmetry": 0.08, "isotope": "2H", "quadrupole_coupling_size_MHz": 0.195, "highest_NQR_line_MHz": 0.15}, "H5": {"Vzz_1e21_V_per_m2": 2.86, "asymmetry": 0.07, "isotope": "2H", "quadrupole_coupling_size_MHz": 0.198, "highest_NQR_line_MHz": 0.151}, "H6": {"Vzz_1e21_V_per_m2": 2.89, "asymmetry": 0.08, "isotope": "2H", "quadrupole_coupling_size_MHz": 0.2, "highest_NQR_line_MHz": 0.154}, "H7": {"Vzz_1e21_V_per_m2": 3.17, "asymmetry": 0.01, "isotope": "2H", "quadrupole_coupling_size_MHz": 0.219, "highest_NQR_line_MHz": 0.165}, "H8": {"Vzz_1e21_V_per_m2": 2.84, "asymmetry": 0.08, "isotope": "2H", "quadrupole_coupling_size_MHz": 0.196, "highest_NQR_line_MHz": 0.151}, "Br1": {"Vzz_1e21_V_per_m2": 71.7, "asymmetry": 0.1, "Vzz_axis": "towards a neighbouring C", "isotope": "79Br", "quadrupole_coupling_size_MHz": 535, "highest_NQR_line_MHz": 268}, "Br2": {"Vzz_1e21_V_per_m2": 69.5, "asymmetry": 0.03, "Vzz_axis": "towards a neighbouring C", "isotope": "79Br", "quadrupole_coupling_size_MHz": 519, "highest_NQR_line_MHz": 260}}}, "structure": {"cell": {"a": 4.229, "b": 15.397, "c": 7.763, "beta": 100.48}, "sites": [["C", "2a", 0.0138, 0, 0.2217], ["C", "2a", 0.0377, 0.5518, 0.6399], ["C", "2a", 0.0698, 0.1368, 0.3687], ["C", "2a", 0.1069, 0.8847, 0.939], ["C", "2a", 0.1707, 0.0319, 0.0904], ["C", "2a", 0.2239, 0.1714, 0.2407], ["C", "2a", 0.2298, 0.9751, 0.9477], ["C", "2a", 0.2723, 0.1188, 0.1031], ["C", "2a", 0.3921, 0.0018, 0.8209], ["C", "2a", 0.4597, 0.9477, 0.6868], ["C", "2a", 0.477, 0.4012, 0.4279], ["H", "2a", 0.0697, 0.4335, 0.7812], ["H", "2a", 0.1296, 0.3778, 0.0271], ["H", "2a", 0.1151, 0.8541, 0.8141], ["H", "2a", 0.1599, 0.5258, 0.5402], ["H", "2a", 0.3094, 0.2379, 0.2488], ["H", "2a", 0.3958, 0.147, 0.0061], ["H", "2a", 0.4259, 0.3608, 0.5309], ["H", "2a", 0.4811, 0.0679, 0.8201], ["Br", "2a", 0.0035, 0.7065, 0.4399], ["Br", "2a", 0.3806, 0.8074, 0.1133]], "relaxed_in": "r²SCAN+rVV10", "starting_structure": "a measured one from the Crystallography Open Database"}, "ground_state": {"method": "r²SCAN+rVV10", "program": "dft", "energy_above_hull_meV_per_atom": 268, "magnetic_order": "none"}, "notes_on_the_results": {"notes": ["By Löwdin's projections, Br1's p orbital along the axis of Vzz holds 1.21 electrons, and the two across it 1.94 each on average; Br2's p orbital along the axis of Vzz holds 1.25 electrons, and the two across it 1.95 each on average. These counts move charge from anions to cations, so they compare only between sites with like neighbours, and to about 0.03 electron. In our tests such counts followed large changes of a gradient, but not always those of about 10%.", "Where the asymmetry is near 1, Vzz's sign and axis say little."]}, "run_times": {"this_property": ["r²SCAN+rVV10 single point with electric field gradients (42 atoms, 80 k-points): 35 s on 16 vCPUs (Intel Xeon).", "r²SCAN+rVV10 single point (42 atoms, 80 k-points): 31 s on 16 vCPUs (Intel Xeon).", "Together these used 18 vCPU-minutes."]}}